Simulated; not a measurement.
{"formula": "La8AsSe3S4", "space_group": "R-3m", "property": "electric field gradients and quadrupole couplings", "method": {"name": "r²SCAN+rVV10", "program": "dft", "known_error": "In our tests on 74 crystals, 83 quadrupole couplings of various elements lay typically 10% from the measured ones, and within 25% four times in five, though small ones can be far off."}, "notes": ["The gradients are for atoms at rest. Vzz is the tensor's principal value of largest size. A coupling is the size of eQVzz/h, for the isotope's tabulated quadrupole moment Q (Stone, IAEA, INDC(NDS)-0833, 2021). A site's number counts its element's sites in the structure's order."], "caution": "Some of these results are doubtful; see the notes after them.", "structure": {"cell": {"a": 8.458, "c": 20.783}, "sites": [["La", "6c", 0, 0, 0.2439], ["La", "18h", 0.1642, 0.8358, 0.0879], ["As", "3a", 0, 0, 0], ["Se", "9e", 0.5, 0, 0], ["S", "3b", 0, 0, 0.5], ["S", "9d", 0.5, 0, 0.5]], "relaxed_in": "r²SCAN+rVV10", "starting_structure": "a calculated one from the Alexandria database"}, "values": {"sites": {"La1": {"Vzz_1e21_V_per_m2": 0.2, "asymmetry": 0.0, "isotope": "139La", "quadrupole_coupling_size_MHz": 0.972, "highest_NQR_line_MHz": 0.208}, "La2": {"Vzz_1e21_V_per_m2": -3.26, "asymmetry": 0.01, "isotope": "139La", "quadrupole_coupling_size_MHz": 16.2, "highest_NQR_line_MHz": 3.48}, "As": {"Vzz_1e21_V_per_m2": -0.59, "asymmetry": 0.0, "Vzz_axis": "along c", "isotope": "75As", "quadrupole_coupling_size_MHz": 4.47, "highest_NQR_line_MHz": 2.24}, "Se": {"Vzz_1e21_V_per_m2": -1.08, "asymmetry": 0.24}, "S1": {"Vzz_1e21_V_per_m2": -0.03}, "S2": {"Vzz_1e21_V_per_m2": -0.41, "asymmetry": 0.0, "isotope": "33S", "quadrupole_coupling_size_MHz": 0.683, "highest_NQR_line_MHz": 0.342}}}, "ground_state": {"method": "r²SCAN+rVV10", "program": "dft", "energy_above_hull_meV_per_atom": 5, "magnetic_order": "none"}, "notes_on_the_results": {"notes": ["By Löwdin's projections, As's p orbital along the axis of Vzz holds 1.30 electrons, and the two across it 1.31 each on average. These counts move charge from anions to cations, so they compare only between sites with like neighbours, and to about 0.03 electron. In our tests an imbalance of under 0.2 electron followed the gradient poorly.", "At La1, La2, Se, S1 and S2, a coarser mesh of k-points may change the gradient by up to a quarter, or by 0.04 × 10²¹ V/m² where it is small.", "At S1 the asymmetry comes out as 0.00, and 33S's coupling and highest NQR line as 0.055 and 0.027 MHz. Only Vzz is given as a value, and it shows only that the gradient is near zero, since in a metal so small a one may be mostly the k-mesh's noise."]}, "run_times": {"this_property": ["r²SCAN+rVV10 single point with electric field gradients, 2 runs (16 atoms): 8 s (6×6×6 k-mesh) and 25 s (432 k-points) on 16 vCPUs.", "r²SCAN+rVV10 single point (16 atoms, 8×8×8 k-mesh): 34 s on 16 vCPUs (AMD EPYC).", "Together these used 18 vCPU-minutes."]}}